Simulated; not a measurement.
{"formula": "LiCrV(P2O7)2", "space_group": "P1", "property": "magnetic ground state among collinear orders", "method": {"name": "r²SCAN+U (U = 1 eV on Cr and 1 eV on V)", "program": "dft", "known_error": "On oxides and halides with a U in our tests, it told rightly whether a magnet has a net moment or is an antiferromagnet in 158 of 184, missed measured ordered moments by 0.3 μB on average, and gave an order to 10 of 11 that really have none. Its competing phases and elements may have used any of our builds. Put on one zero, their energies agreed within 0.13 meV per atom in nine of ten, but about one magnetic run in fifty ended in another state."}, "notes": ["The moments are spins alone, and a site's is that within a sphere whose radius is about 0.4 of its atom's shortest bond.", "In our tests on oxides, the gap in r²SCAN with a U missed measured ones by 0.5 eV on average, and was about as often too wide as too narrow."], "caution": "Some of these results are doubtful; see the notes after them.", "structure": {"cell": {"a": 4.809, "b": 6.925, "c": 7.928, "alpha": 90.1, "beta": 90.53, "gamma": 107.9}, "sites": [["Li", "1a", -0.001, 0.0003, -0.0019], ["Cr", "1a", 0.6171, 0.5942, 0.8636], ["V", "1a", 0.0406, 0.0476, 0.3736], ["P", "1a", 0.0609, 0.4156, 0.0898], ["P", "1a", 0.2309, 0.8362, 0.6841], ["P", "1a", 0.4332, 0.8053, 0.1887], ["P", "1a", 0.6168, 0.2328, 0.5895], ["O", "1a", 0.0981, 0.8417, 0.5084], ["O", "1a", 0.216, 0.9276, 0.187], ["O", "1a", 0.2461, 0.3997, 0.9394], ["O", "1a", 0.2573, 0.5749, 0.2247], ["O", "1a", 0.4078, 0.693, 0.6881], ["O", "1a", 0.4245, 0.2235, 0.4336], ["O", "1a", 0.4442, 0.063, 0.7197], ["O", "1a", 0.5765, 0.8149, 0.0173], ["O", "1a", 0.6538, 0.868, 0.3311], ["O", "1a", 0.7066, 0.4263, 0.6871], ["O", "1a", 0.8005, 0.483, 0.0471], ["O", "1a", 0.8907, 0.1769, 0.538], ["O", "1a", 0.9738, 0.213, 0.1839], ["O", "1a", 1.0005, 0.8101, 0.8194]], "relaxed_in": "r²SCAN+U (U = 1 eV on Cr and 1 eV on V)", "starting_structure": "a calculated one from the Alexandria database"}, "values": {"magnetic_order": "ferromagnetic", "kind_of_order_is_decided_in_this_method": false, "net_moment_μB_per_formula_unit": 4.0, "magnetisation_T": 0.19, "site_moments_μB": {"Cr": 2.43, "V": 0.82}, "list_of_orders": [{"order": "parallel spins", "energy_meV_per_magnetic_atom": 0}, {"order": "spins opposed in none of the Cr–Cr pairs at 4.81 Å, none of the Cr–V pairs at 5.04 Å and half at 5.12 Å", "energy_meV_per_magnetic_atom": 0.4}, {"order": "spins opposed in none of the Cr–Cr pairs at 4.81 Å, none of the Cr–V pairs at 5.04 Å and all at 5.12 Å", "energy_meV_per_magnetic_atom": 0.8}, {"order": "spins opposed in all of the Cr–Cr pairs at 4.81 Å, none of the Cr–V pairs at 5.04 Å and none at 5.12 Å", "energy_meV_per_magnetic_atom": 1.0}, {"order": "Cr opposed to V (spins opposed in none of the Cr–Cr pairs at 4.81 Å, all of the Cr–V pairs at 5.04 Å and all at 5.12 Å)", "energy_meV_per_magnetic_atom": 2.3}]}, "ground_state": {"method": "r²SCAN+U", "program": "dft", "energy_above_hull_meV_per_atom": 7}, "notes_on_the_results": {"notes": ["By their coarse meshes of k-points, the list's energies can be several meV off.", "The magnetic order is undecided, since the lowest states are too close to rank with confidence. One of them has opposed spins and no net moment, and the values are for another.", "This is the lowest state found from 19 collinear starts. The list's distances and energies, per Cr or V atom, are from rougher runs with fewer k-points, on the structure relaxed from parallel spins. With the full k-points, and relaxed only where that promised a gain, the best other state of short period (spins opposed in none of the Cr–Cr pairs at 4.81 Å, none of Cr–V at 5.04 Å and all at 5.12 Å) lies 0.8 meV per Cr or V atom higher. An order that turns over less often, as with two layers up and two down, or unevenly, as with one spin in four, lies closer to parallel spins, at +0.4 meV per Cr or V atom with the full k-points, but isn't counted as the best other state. In the rougher runs, an opposed order at +1.0 meV per Cr or V atom has a gap in r²SCAN+U that is 0.31 eV wider than parallel spins'. The list leaves out further states, from +1.0 up.", "The electrons with a U may settle in several states, and this is the lowest that a search found in this cell."]}}